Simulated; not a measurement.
{"formula": "TiMo(PO4)3", "space_group": "R3c", "property": "orbital make-up of the electronic states", "method": {"name": "r²SCAN+U (U = 1.4 eV on Ti and 2.7 eV on Mo), with Löwdin's projections of the states", "program": "our DFT code", "known_error": "In our tests on eleven compounds of Cr to Ni, VASP's U, which acts on other orbitals than our DFT code's, gave the d states 1 to 9 points more of the valence edge, in one made the lowest empty state another band's, and moved the d states' centre up by up to 0.4 eV and the anion's p down by up to 0.6 in the five where those were compared, while another choice of orbitals often changes a share by 10 to 60% of itself."}, "notes": ["Our DFT code projects the states on free atoms' orbitals, made orthogonal by Löwdin's method, and our own script averages over energy, so counts and shares are approximate.", "A shell's centre is the mean energy of the middle 80% of its filled states, over all its element's atoms, and its marks are the means around their 10% and 90% points. Its count includes its share of the bonds, so a formally empty shell has one too.", "What a shell has below the lowest energy that is counted, as in the 2s bands of N, O and F, is left out, so its count can be short.", "Energies are from the valence-band top, and states are counted down to −12 eV. A shell may have gaps between its marks, so its centre is a mean and needn't be a level. Weight in a distant band can pull a mark far out, and the centre too.", "The U lowers the filled states of the shell that it acts on and raises the empty ones, so these figures depend on its size.", "The shares of the highest filled and the lowest empty state are means over any states that are degenerate with them. Those within 0.3 eV can differ, since a flatter band nearby can outweigh that state.", "The rest of the states lies in shells that aren't named, such as most elements' outer s, or in no orbital, as between the atoms. Most metals' empty p shells aren't projected on, so their neighbours' counts and shares take in part of that weight.", "The remaining notes are on the crystal's structure and ground state.", "The gap in r²SCAN+U may be too narrow, but a U on Mo or W can also open a gap in a crystal that is really a metal.", "r²SCAN+U can choose the wrong magnetic order, or give one to a crystal that really has none.", "A U can give moments to a compound with one d electron that really has none, as it does the metal SrVO₃, and VO₂, whose ions really pair."], "caution": "The crystal's structure or ground state is in some doubt; see the notes after the results.", "structure": {"cell": {"a": 8.633, "c": 21.44}, "sites": [["Ti", "6a", 0, 0, -0.0004], ["Mo", "6a", 0, 0, 0.2201], ["P", "18b", 0.0029, 0.2859, 0.1096], ["O", "18b", 0.0205, 0.1927, 0.0527], ["O", "18b", 0.0283, 0.1961, 0.772], ["O", "18b", 0.1573, 0.468, 0.8361], ["O", "18b", 0.1657, 0.4708, 0.1157]], "relaxed_in": "r²SCAN+U (U = 1.4 eV on Ti and 2.7 eV on Mo)", "starting_structure": "a calculated one from the Materials Project"}, "values": {"filled_shells": {"Ti 3d": {"electrons_per_atom": 1.9, "centre_eV": -4.9, "lower_mark_eV": -8.1, "upper_mark_eV": -2.3}, "Mo 4d": {"electrons_per_atom": 3.5, "centre_eV": -5.12, "lower_mark_eV": -9.1, "upper_mark_eV": -0.7}, "P 3p": {"electrons_per_atom": 1.0, "centre_eV": -6.2, "lower_mark_eV": -7.7, "upper_mark_eV": -3.2}, "O 2p": {"electrons_per_atom": 5.0, "centre_eV": -3.95, "lower_mark_eV": -7.7, "upper_mark_eV": -1.5}}, "shares_within_0.3_eV_of_the_valence_band_top_percent": {"O 2p": 51, "Mo 4d": 43, "P 3p": 2, "Ti 3d": 1, "the rest": 4}, "shares_within_0.3_eV_of_the_conduction_band_bottom_percent": {"Mo 4d": 61, "O 2p": 28, "P 3p": 3, "Ti 3d": 3, "the rest": 5}, "shares_of_the_highest_filled_state_percent": {"O 2p": 53, "Mo 4d": 42, "P 3p": 1, "the rest": 4}, "shares_of_the_lowest_empty_state_percent": {"Mo 4d": 64, "O 2p": 25, "P 3p": 4, "Ti 3d": 3, "the rest": 5}}, "ground_state": {"method": "r²SCAN+U", "program": "our DFT code", "energy_above_hull_meV_per_atom": 19, "magnetic_order": "antiferromagnetic", "kind_of_order_is_decided_in_this_method": false}, "notes_on_the_results": {"notes": ["The remaining notes are on the crystal's structure and ground state.", "The magnetic order is undecided, since the lowest states are too close to rank with confidence.", "The gap depends on the order: in r²SCAN+U and on the same k-points, another state, with a net moment of 1.0 μB per formula unit, has a gap that is 0.32 eV narrower.", "The electrons with a U may settle in several states, and this is the lowest that a search found in this cell."]}, "run_times": {"this_property": ["Our DFT code, r²SCAN+U single point with density of states (34 atoms, 4×4×4 k-mesh, 8×8×8 k-mesh for the density of states, spin-polarised): 3.1 min on 16 vCPUs (AMD EPYC)."]}}